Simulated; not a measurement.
{"formula": "Rb2PdCl3F", "space_group": "Amm2", "property": "relaxed structure and formation energy", "method": {"name": "r²SCAN+rVV10", "program": "dft"}, "notes": ["A learned potential took the relaxation's first steps, and DFT finished it. No distortion of lower symmetry was looked for, except any that an order of spins or orbitals brings, so the crystal may be unstable against one.", "The hull is built from a list of measured and predicted phases of these elements, in the same method. Most of those were relaxed by a learned potential and then loosely by DFT, which in a few left the potential's cell as it was.", "In our tests the cohesive energies of 22 transition metals missed by 0.4 eV per atom on average, and a compound carries its elements' errors in proportion.", "A label such as Cl1 counts that element's sites, in the structure's order.", "Our list of phases has no other structure of this formula, so none was compared.", "In our tests on compounds of Rh, Ir, Pd, Pt or Au with oxygen or a halogen, the gap in r²SCAN+rVV10 was typically 30 to 50% narrower than HSE06's, which may itself be too wide."], "values": {"formation_energy_eV_per_atom": -1.846, "energy_above_hull_meV_per_atom": 5, "cohesive_energy_eV_per_atom": 3.41, "band_gap_eV": 1.8, "gap_is_direct": false, "least_direct_gap_eV": 1.82, "density_g_per_cm3": 3.49, "volume_Å3_per_atom": 27.33, "magnetic_order": "none", "dimensions_of_bonding": 3, "is_polar": true, "nearest_neighbours_Å": {"Pd–F": 2.02, "Pd–Cl": 2.27, "Rb–F": 2.88}, "neighbours": {"Rb": "2 F at 2.88 Å (89° apart) and 6 Cl (2 at 3.29, 2 at 3.31 and 2 at 3.33 Å) [distorted RbF₂Cl₆ cube]", "Pd": "1 F at 2.02 Å and 3 Cl (1 at 2.27 and 2 at 2.31 Å) [PdFCl₃ square]", "Cl1": "1 Pd at 2.27 Å and 4 Rb at 3.29 Å", "Cl2": "1 Pd at 2.31 Å and 4 Rb (2 at 3.31 and 2 at 3.33 Å)", "F": "1 Pd at 2.02 Å and 4 Rb at 2.88 Å"}, "shortest_distances_of_other_pairs_Å": {"Rb–Pd": 3.85, "Rb–Rb": 3.91}, "lowest_mixture_of_other_formulas": [{"formula": "Rb2PdCl4", "space_group": "P4/mmm", "share_of_atoms": 0.667, "formation_energy_eV_per_atom": -1.667, "structure_is_from": "the Materials Project"}, {"formula": "Rb2PdClF3", "space_group": "Amm2", "share_of_atoms": 0.333, "formation_energy_eV_per_atom": -2.219, "structure_is_from": "OQMD"}], "energy_above_that_mixture_meV_per_atom": 5}, "structure": {"cell": {"a": 4.047, "b": 9.043, "c": 10.457}, "sites": [["Rb", "4d", 0, 0.2161, 0], ["Pd", "2b", 0.5, 0, 0.251], ["Cl", "2b", 0.5, 0, 0.4682], ["Cl", "4e", 0.5, 0.2559, 0.2482], ["F", "2b", 0.5, 0, 0.0574]], "relaxed_in": "r²SCAN+rVV10", "before_relaxation": {"source": "a calculated one, made by putting other elements into a structure from the Materials Project or the Crystallography Open Database and relaxing it with the learned potential PET-OMat", "space_group": "Amm2", "cell": {"a": 4.262, "b": 9.439, "c": 10.633}, "sites": [["Rb", "4d", 0, 0.22, 0], ["Pd", "2b", 0.5, 0, 0.2481], ["Cl", "2b", 0.5, 0, 0.4631], ["Cl", "4e", 0.5, 0.2461, 0.2462], ["F", "2b", 0.5, 0, 0.0555]]}}, "notes_on_the_results": {"notes": ["The formation energy is relative to bcc Rb, fcc Pd (ferromagnetic in r²SCAN+rVV10, unlike the real metal; the moments lower that metal by about 10 meV per Pd atom), Cl₂ molecules and F₂ molecules.", "No moments survive from a start with parallel spins.", "The band gap is indirect, from the zone-boundary point k = (0.5, 0, 1) to the zone-boundary point k = (0, 0, 1). The least direct gap lies at the zone-boundary point k = (0, 0, 1). Here k is in the reciprocal axes of the conventional cell."], "on_the_method": {"known_error": "On compounds with a large volume per atom in our tests, it missed measured formation enthalpies by 0.06 eV per atom and volumes by 1.7% on average. Its competing phases and elements may have used any of our builds. Put on one zero, their energies agreed within 0.13 meV per atom in nine of ten, but about one magnetic run in fifty ended in another state."}}, "run_times": {"relaxation_and_ground_state": ["The learned potential PET-MAD, first guess at the structure, which DFT may not use (7 atoms): 18 s on 4 vCPUs (Intel Xeon).", "r²SCAN+rVV10 single point, 2 runs (7 atoms): 20 s (54 k-points, spin-polarised) and 31 s (192 k-points) on 4 vCPUs (Intel Xeon).", "r²SCAN+rVV10 relaxation (7 atoms, 54 k-points, 5 steps): 22 s on 4 vCPUs (Intel Xeon).", "r²SCAN+rVV10 single point with band energies, 2 runs (7 atoms, 54 k-points): 13 s (bands at 24 k-points) and 14 s (bands at 76 k-points) on 4 vCPUs (Intel Xeon).", "Together these used 7.9 vCPU-minutes."]}}